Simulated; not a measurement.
{"formula": "BiGaO3", "space_group": "P4mm", "property": "spontaneous polarisation and its reversal", "method": {"name": "r²SCAN, by the Berry phase along a path from a relaxed non-polar structure, at 0 K", "program": "The DFT code, with our own scripts for that structure, the path, the branch and the barrier", "known_error": "In our tests on 22 ferroelectric phases, the polarisation at 0 K was typically 28% from the one measured at finite temperature and usually too high, by half or more in all five with barriers under 5 meV per atom. At worst it was 6.6 times the measured one in SrBi₂Ta₂O₉ and 3.5 times in Sn₂P₂S₆, or 1.9 and 2.3 times other published values, which we took up only after seeing those misses. No measurement tests the barrier or the field."}, "notes": ["The polarisation is the change from the reference, a non-polar structure halfway to the reversed crystal, on the one branch that the Berry phase follows over 6 points of a path from there to the crystal, which are interpolated and not relaxed. It is the charge that this route carries, and one that moves other atoms, or turns whole molecules, can give another size or the opposite sign.", "The reference was relaxed with its symmetry held, and is given with its own axes, origin and order of sites.", "The shifts of the crystal's sites run from the reference to the crystal, and are measured from the mean of the O atoms.", "The reference is the top of the path. Another route could be easier.", "The ideal field comes from the path's steepest slope of the energy against the polarisation, with the whole crystal turning over at once. Real crystals switch at far lower fields, by moving the walls between domains, if they don't break down first.", "Where a cation has a lone pair, as Pb, Bi and Sn can, r²SCAN can greatly overstate the polar distortion, as it did in PbTiO₃ and Sn₂P₂S₆.", "The values leave out spin–orbit coupling.", "The remaining notes are on the crystal's structure and ground state.", "With spin–orbit coupling a gap in r²SCAN is usually too narrow, so it needn't be nearer the real one than the gap without."], "caution": "Some of these results are doubtful; see the notes after them.", "values": {"spontaneous_polarisation_μC_per_cm2": 152, "switching_barrier_upper_bound_meV_per_atom": 184, "polar_well_depth_upper_bound_meV_per_atom": 184, "ideal_switching_field_upper_bound_MV_per_cm": 32.4, "its_components_along_the_axes_μC_per_cm2": {"c": 152}, "quanta_between_branches_μC_per_cm2": {"c": 119}, "shifts_along_the_polarisation_Å": {"Bi": 0.93, "Ga": 0.64, "O1": 0.09, "O2": -0.04}, "reference_band_gap_eV": 1.81, "reference_energy_above_the_crystal_meV_per_atom": 184, "reference_structure": {"space_group": "Pm-3m", "cell": {"a": 3.854}, "sites": [["Bi", "1a", 0, 0, 0], ["Ga", "1b", 0.5, 0.5, 0.5], ["O", "3c", 0, 0.5, 0.5]]}}, "structure": {"cell": {"a": 3.675, "c": 4.746}, "sites": [["Bi", "1a", 0, 0, 0], ["Ga", "1b", 0.5, 0.5, 0.4394], ["O", "1b", 0.5, 0.5, 0.8218], ["O", "2c", 0.5, 0, 0.2947]], "relaxed_in": "r²SCAN", "starting_structure": "a calculated one from the Open Quantum Materials Database"}, "ground_state": {"method": "r²SCAN", "program": "dft", "energy_above_hull_meV_per_atom": 35, "magnetic_order": "none"}, "notes_on_the_results": {"notes": ["The path has a gap at every point that was calculated.", "The search went on to far references, which take a large shear, or a shift of over 1.2 Å for some atom or 0.56 Å as a root mean square, but any that DFT was given couldn't be relaxed, or changed too far as it relaxed.", "The remaining notes are on the crystal's structure and ground state.", "Another structure of this formula, a measured one (COD 4002370) in space group Pcca, lies 19 meV per atom below the crystal.", "Without spin–orbit coupling, a wide gap in r²SCAN of an oxide of Bi is typically within about 10% of the measured edge of absorption."]}, "run_times": {"this_property": ["r²SCAN relaxation, 6 runs (5 atoms): from 3 s (150 k-points, 2 steps) to 17 s (150 k-points, 19 steps) on 4 vCPUs (AMD EPYC), summing to 52 s.", "r²SCAN single point with band energies, 2 runs (5 atoms, 256 k-points): 4 s (bands at 8 k-points) and 6 s (bands at 44 k-points) on 4 vCPUs (AMD EPYC).", "r²SCAN single point with Berry-phase polarisation, 6 runs (5 atoms, 9×9×9 k-mesh): 9 to 14 s each on 4 vCPUs (AMD EPYC), summing to 69 s.", "Together these used 8.7 vCPU-minutes."]}}